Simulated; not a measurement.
{"formula": "Li2AuSb", "space_group": "F-43m", "property": "plasma frequency and Fermi velocity", "method": {"name": "r²SCAN", "program": "The DFT code and BoltzTraP2 26.3.1", "known_error": "In our tests on 28 metals, its plasma frequencies missed the measured ones by 13% in the median and were mostly too high, most of all in the magnets Fe and FeSn, at 1.7 and 2.6 times the measured."}, "notes": ["BoltzTraP2 interpolated the bands from 624 irreducible k-points. The sums over the Fermi surface are at 300 K, without spin–orbit coupling. The plasma frequency is Drude's, unscreened. All electrons are taken to have one mean free path λ, which isn't calculated. Correlations that make electrons heavier are left out."], "caution": "The crystal's structure or ground state is in some doubt; see the notes after the results.", "values": {"plasma_frequency_eV": 1.56, "rms_fermi_velocity_1e5_m_per_s": 5.62, "resistivity_times_mean_free_path_1e-16_ohm_m2": 119}, "structure": {"cell": {"a": 6.554}, "sites": [["Li", "4a", 0, 0, 0], ["Li", "4c", 0.25, 0.25, 0.25], ["Au", "4b", 0.5, 0.5, 0.5], ["Sb", "4d", 0.75, 0.75, 0.75]], "relaxed_in": "r²SCAN", "starting_structure": "a measured one from the Crystallography Open Database"}, "ground_state": {"method": "r²SCAN", "program": "dft", "energy_above_hull_meV_per_atom": 6, "magnetic_order": "none"}, "notes_on_the_results": {"notes": ["The remaining notes are on the crystal's structure and ground state.", "Its volume ends 5% larger than in the measured structure from which it began, which is beyond the usual error.", "Learned potentials relaxed some other structures of this formula and put them higher, and DFT didn't calculate them, so one may still be lower."]}, "run_times": {"this_property": ["r²SCAN single point with band energies, 7 runs (4 atoms, 9×9×9 k-mesh): from 6 s (bands at 45 k-points) to 15 s (bands at 320 k-points) on 4 vCPUs (AMD EPYC), summing to 77 s.", "BoltzTraP2, band interpolation and Boltzmann transport, 4 runs (4 atoms, 4 bands): from 6 s (45 irreducible k-points) to 13 s (624 irreducible k-points) on 4 vCPUs (Intel Xeon), summing to 34 s.", "Together these used 7.4 vCPU-minutes."]}}